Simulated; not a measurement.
{"formula": "C11H20N2O", "space_group": "P2_1", "property": "orbital make-up of the electronic states", "method": {"name": "r²SCAN+rVV10, with Löwdin's projections of the states", "program": "our DFT code", "known_error": "In our tests on 61 crystals, our DFT code and VASP agreed within 0.05 eV on a centre and 1 point on a share nine times in ten, but another choice of orbitals often changes a share by 10 to 60% of itself, and typically moves a centre by 0.1 eV, or by 0.3 for an early metal's d and 0.7 for a metal's p."}, "notes": ["Our DFT code projects the states on free atoms' orbitals, made orthogonal by Löwdin's method, and our own script averages over energy, so counts and shares are approximate.", "A shell's centre is the mean energy of the middle 80% of its filled states, over all its element's atoms, and its marks are the means around their 10% and 90% points. Its count includes its share of the bonds, so a formally empty shell has one too.", "What a shell has below the lowest energy that is counted, as in the 2s bands of N, O and F, is left out, so its count can be short.", "Energies are from the valence-band top, and states are counted down to −12 eV. A shell may have gaps between its marks, so its centre is a mean and needn't be a level. Weight in a distant band can pull a mark far out, and the centre too.", "The shares of the highest filled and the lowest empty state are means over any states that are degenerate with them. Those within 0.3 eV can differ, since a flatter band nearby can outweigh that state.", "The rest of the states lies in shells that aren't named, such as most elements' outer s, or in no orbital, as between the atoms.", "The remaining notes are on the crystal's structure and ground state.", "In a crystal of molecules, the gap in r²SCAN+rVV10 was typically 35 to 45% narrower than by G₀W₀ in our tests."], "values": {"filled_shells": {"C 2p": {"electrons_per_atom": 2.9, "centre_eV": -4.77, "lower_mark_eV": -8.8, "upper_mark_eV": -2.3}, "H 1s": {"electrons_per_atom": 0.7, "centre_eV": -4.91, "lower_mark_eV": -9.8, "upper_mark_eV": -2.1}, "O 2p": {"electrons_per_atom": 4.7, "centre_eV": -2.72, "lower_mark_eV": -6.3, "upper_mark_eV": -0.3}, "N 2p": {"electrons_per_atom": 3.4, "centre_eV": -4.29, "lower_mark_eV": -9.9, "upper_mark_eV": -0.1}}, "shares_within_0.3_eV_of_the_valence_band_top_percent": {"N 2p": 55, "O 2p": 19, "H 1s": 12, "C 2p": 10, "the rest": 3}, "shares_within_0.3_eV_of_the_conduction_band_bottom_percent": {"C 2p": 33, "H 1s": 26, "O 2p": 10, "N 2p": 5, "the rest": 25}, "shares_of_the_highest_filled_state_percent": {"N 2p": 65, "H 1s": 15, "C 2p": 11, "O 2p": 5, "the rest": 4}, "shares_of_the_lowest_empty_state_percent": {"H 1s": 34, "C 2p": 28, "O 2p": 9, "N 2p": 3, "the rest": 26}}, "structure": {"cell": {"a": 6.067, "b": 8.733, "c": 9.664, "beta": 92.3}, "sites": [["C", "2a", 0.0172, 0, 0.3511], ["C", "2a", 0.0385, 0.3341, 0.6822], ["C", "2a", 0.0733, 0.2178, 0.0935], ["C", "2a", 0.0723, 0.4623, 0.2132], ["C", "2a", 0.1423, 0.7556, 0.6966], ["C", "2a", 0.2414, 0.2827, 0.6063], ["C", "2a", 0.313, 0.2378, 0.0562], ["C", "2a", 0.3118, 0.491, 0.1801], ["C", "2a", 0.3659, 0.5568, 0.6016], ["C", "2a", 0.3747, 0.407, 0.049], ["C", "2a", 0.4329, 0.3927, 0.635], ["H", "2a", 0.0402, 0.014, 0.8661], ["H", "2a", 0.0357, 0.7655, 0.9901], ["H", "2a", 0.03, 0.0975, 0.1033], ["H", "2a", 0.0327, 0.5134, 0.3117], ["H", "2a", 0.0652, 0.0088, 0.4617], ["H", "2a", 0.0686, 0.321, 0.7942], ["H", "2a", 0.1047, 0.7638, 0.3475], ["H", "2a", 0.1573, 0.0393, 0.294], ["H", "2a", 0.202, 0.2824, 0.4944], ["H", "2a", 0.2875, 0.1654, 0.635], ["H", "2a", 0.2902, 0.4593, 0.9583], ["H", "2a", 0.3284, 0.5678, 0.4895], ["H", "2a", 0.3386, 0.1818, 0.9568], ["H", "2a", 0.3371, 0.6146, 0.169], ["H", "2a", 0.4196, 0.1799, 0.1342], ["H", "2a", 0.4185, 0.4522, 0.267], ["H", "2a", 0.4289, 0.8622, 0.4284], ["H", "2a", 0.4882, 0.3856, 0.7445], ["H", "2a", 0.4482, 0.9187, 0.9663], ["H", "2a", 0.4982, 0.6375, 0.627], ["O", "2a", 0.2601, 0.8516, 0.6424], ["N", "2a", 0.0298, 0.2983, 0.2221], ["N", "2a", 0.1734, 0.6003, 0.6791]], "relaxed_in": "r²SCAN+rVV10", "starting_structure": "a measured one from the Crystallography Open Database"}, "ground_state": {"method": "r²SCAN+rVV10", "program": "our DFT code", "energy_above_hull_meV_per_atom": 94, "magnetic_order": "none"}, "notes_on_the_results": {"notes": ["The remaining notes are on the crystal's structure and ground state.", "Its volume ends 7% smaller than in the measured structure from which it began. The calculation leaves out thermal and zero-point expansion."]}, "run_times": {"this_property": ["Our DFT code, r²SCAN+rVV10 single point with density of states (68 atoms, 36 k-points, 378-point k-mesh for the density of states): 2.1 min on 16 vCPUs (AMD EPYC)."]}}